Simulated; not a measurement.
{"formula": "C6H20N2O9Pt", "space_group": "P-1", "property": "relaxed structure and formation energy", "method": {"name": "r²SCAN+rVV10", "program": "dft", "known_error": "On molecular and organic crystals with hydrogen in our tests, none with a Hubbard U, it put 14 formation energies 0.1 eV per atom below their measured enthalpies, and made volumes 5% too small, on average. Its competing phases and elements may have used any of our builds. Put on one zero, their energies agreed within 0.13 meV per atom in nine of ten, but about one magnetic run in fifty ended in another state."}, "notes": ["The values with spin–orbit coupling rest on a further run, with no atom moved. All the others leave it out.", "The hull is built from a list of measured and predicted phases of these elements, in the same method. Most of those were relaxed by a learned potential and then loosely by DFT, which in a few left the potential's cell as it was.", "In our tests the cohesive energies of 22 transition metals missed by 0.4 eV per atom on average, and a compound carries its elements' errors in proportion.", "The formation energy leaves out zero-point energy, which matters with so much hydrogen, and in our tests those of compounds rich in N–H bonds lay 0.06 to 0.19 eV per atom below their measured enthalpies.", "The cohesive energy is relative to free atoms, and not to free molecules.", "An organic compound can lie far above the hull and still keep, since its bonds change only over high barriers.", "The groups are judged by their atoms' distances, and leave out bonds to metals.", "A label such as N1 counts that element's sites, in the structure's order.", "The formation energy is relative to N₂ molecules, H₂ molecules, fcc Pt, graphite and O₂ molecules.", "Our list of phases has no other structure of this formula, so none was compared.", "In a crystal of molecules, the gap in r²SCAN+rVV10 was typically 35 to 45% narrower than by G₀W₀ in our tests."], "caution": "Some of these results are doubtful; see the notes after them.", "values": {"formation_energy_eV_per_atom": -0.654, "energy_above_hull_meV_per_atom": 150, "cohesive_energy_eV_per_atom": 4.19, "band_gap_eV": 3.24, "gap_is_direct": true, "least_direct_gap_eV": 3.24, "density_g_per_cm3": 2.46, "volume_Å3_per_atom": 8.16, "magnetic_order": "none", "formation_energy_with_spin_orbit_eV_per_atom": -0.656, "band_gap_with_spin_orbit_eV": 3.27, "least_direct_gap_with_spin_orbit_eV": 3.27, "covalent_groups_of_non_metals_per_formula_unit": {"NH3": 2, "C6H6O4": 1, "OH": 2, "H2O": 3}, "dimensions_of_bonding": 0, "is_polar": false, "nearest_neighbours_Å": {"H–O": 0.97, "N–H": 1.02, "H–C": 1.09, "C–O": 1.24, "C–C": 1.51, "Pt–O": 1.99}, "neighbours": {"N1 and N2": "3 H at 1.02 to 1.04 Å and 1 Pt at 2.02 Å", "H1, H5, H8, H15, H16 and H19": "1 C at 1.09 Å", "H2": "1 N at 1.02 Å, facing 1 O at 2.14 Å (N–H···O 138°)", "H3 and H6": "1 O at 0.99 to 1.00 Å, facing 1 O at 1.61 to 1.65 Å (O–H···O 166 to 178°)", "H4, H10, H11, H14 and H18": "1 N at 1.03 to 1.04 Å, facing 1 O at 1.84 to 1.97 Å (N–H···O 145 to 159°)", "H7, H9, H12, H13, H17 and H20": "1 O at 0.97 to 0.98 Å, facing 1 O at 1.79 to 1.92 Å (O–H···O 160 to 170°)", "Pt": "4 O (1 at 1.99 and 3 at 2.02 Å) and 2 N at 2.02 Å [PtO₄N₂ octahedron, angles 87 to 94°]", "C1 and C6": "2 O at 1.24 to 1.29 Å (118 to 120° apart) and 1 C at 1.51 to 1.53 Å", "C2, C3 and C5": "2 H at 1.09 Å (108 to 110° apart) and 2 C at 1.54 to 1.59 Å (C–C–C 90 to 92°)", "C4": "4 C at 1.51 to 1.59 Å", "O1 and O7": "1 H at 0.97 to 0.99 Å and 1 Pt at 1.99 to 2.02 Å", "O2 and O8": "1 C at 1.24 to 1.26 Å", "O3 and O9": "1 C at 1.28 to 1.29 Å and 1 Pt at 2.02 Å (C–O–Pt 124 to 126°)", "O4, O5 and O6": "2 H at 0.97 to 1.00 Å (102 to 109° apart)"}, "lowest_mixture_of_other_formulas": [{"formula": "(NH4)2CO3·H2O", "space_group": "Pnma", "share_of_atoms": 0.447, "formation_energy_eV_per_atom": -0.855, "structure_is_from": "OQMD"}, {"formula": "H2O", "space_group": "R-3", "share_of_atoms": 0.395, "formation_energy_eV_per_atom": -1.067, "structure_is_from": "the Materials Project"}, {"formula": "C", "share_of_atoms": 0.132}, {"formula": "Pt", "share_of_atoms": 0.026}], "energy_above_that_mixture_meV_per_atom": 150}, "measured": ["Measured at 100 K: a = 6.060 Å, b = 9.514 Å, c = 11.338 Å, α = 97.41°, β = 100.00° and γ = 91.30° (Johnstone et al., Dalton Transactions, 2014; COD 7032864). The relaxed volume is 2.8% smaller. In the measured cell, the relaxed fractional coordinates put the farthest atom 0.49 Å from its measured place.", "Measured: volume 8.39 Å³/atom (100 K, diffraction)."], "structure": {"cell": {"a": 5.937, "b": 9.578, "c": 11.175, "alpha": 99.39, "beta": 98.42, "gamma": 87.33}, "sites": [["N", "2i", 0.1085, 0.1636, 0.4574], ["N", "2i", 0.2679, 0.6456, 0.5949], ["H", "2i", 0.0351, 0.3832, 0.9172], ["H", "2i", 0.0441, 0.0946, 0.3819], ["H", "2i", 0.1389, 0.3905, 0.6834], ["H", "2i", 0.1957, 0.2401, 0.4296], ["H", "2i", 0.1303, 0.6598, 0.9013], ["H", "2i", 0.1567, 0.4475, 0.3281], ["H", "2i", 0.1231, 0.0772, 0.1261], ["H", "2i", 0.2079, 0.5114, 0.1239], ["H", "2i", 0.1525, 0.1508, 0.0193], ["H", "2i", 0.1736, 0.5552, 0.5857], ["H", "2i", 0.2167, 0.1003, 0.509], ["H", "2i", 0.2279, 0.3082, 0.2395], ["H", "2i", 0.2548, 0.9645, 0.8216], ["H", "2i", 0.2526, 0.7074, 0.6774], ["H", "2i", 0.2841, 0.8751, 0.0283], ["H", "2i", 0.3784, 0.5627, 0.9475], ["H", "2i", 0.3552, 0.9206, 0.6303], ["H", "2i", 0.4393, 0.6204, 0.6], ["H", "2i", 0.4576, 0.2186, 0.9302], ["H", "2i", 0.4917, 0.8807, 0.8395], ["Pt", "2i", 0.1592, 0.7567, 0.458], ["C", "2i", 0.0861, 0.8492, 0.2159], ["C", "2i", 0.1501, 0.6096, 0.0904], ["C", "2i", 0.2545, 0.6421, 0.9797], ["C", "2i", 0.2671, 0.745, 0.1738], ["C", "2i", 0.3577, 0.778, 0.0574], ["C", "2i", 0.4575, 0.6951, 0.2655], ["O", "2i", -0.005, 0.5807, 0.3714], ["O", "2i", 0.0244, 0.0822, 0.8611], ["O", "2i", 0.036, 0.87, 0.3248], ["O", "2i", 0.2079, 0.1532, 0.1062], ["O", "2i", 0.2581, 0.361, 0.3218], ["O", "2i", 0.3457, 0.8845, 0.7869], ["O", "2i", 0.3337, 0.9257, 0.543], ["O", "2i", 0.3646, 0.3472, 0.7754], ["O", "2i", 0.4352, 0.6859, 0.3772]], "relaxed_in": "r²SCAN+rVV10", "before_relaxation": {"source": "a measured one from the Crystallography Open Database", "space_group": "P-1", "cell": {"a": 6.06, "b": 9.514, "c": 11.338, "alpha": 97.41, "beta": 100, "gamma": 91.3}, "sites": [["N", "2i", 0.0879, 0.1723, 0.4644], ["N", "2i", 0.2785, 0.6492, 0.5932], ["H", "2i", 0.0219, 0.3732, 0.9217], ["H", "2i", 0.0418, 0.1008, 0.4029], ["H", "2i", 0.1065, 0.3855, 0.6797], ["H", "2i", 0.1454, 0.2469, 0.4349], ["H", "2i", 0.1532, 0.6622, 0.9164], ["H", "2i", 0.159, 0.431, 0.331], ["H", "2i", 0.174, 0.116, 0.12], ["H", "2i", 0.186, 0.5312, 0.1269], ["H", "2i", 0.19, 0.175, 0.0376], ["H", "2i", 0.1899, 0.5685, 0.5824], ["H", "2i", 0.1952, 0.1412, 0.5205], ["H", "2i", 0.218, 0.322, 0.261], ["H", "2i", 0.229, 0.93, 0.808], ["H", "2i", 0.2683, 0.7008, 0.6653], ["H", "2i", 0.2842, 0.8781, 0.0309], ["H", "2i", 0.3756, 0.5851, 0.9752], ["H", "2i", 0.383, 0.9265, 0.6242], ["H", "2i", 0.4234, 0.6263, 0.5929], ["H", "2i", 0.4798, 0.1943, 0.9251], ["H", "2i", 0.488, 0.899, 0.811], ["Pt", "2i", 0.1762, 0.7653, 0.4578], ["C", "2i", 0.0996, 0.8614, 0.2182], ["C", "2i", 0.1432, 0.6213, 0.0961], ["C", "2i", 0.2591, 0.6525, 0.9916], ["C", "2i", 0.2671, 0.7575, 0.1782], ["C", "2i", 0.3547, 0.795, 0.0635], ["C", "2i", 0.4566, 0.7112, 0.2706], ["O", "2i", 0.0031, 0.5911, 0.3689], ["O", "2i", 0.0093, 0.0741, 0.8581], ["O", "2i", 0.0641, 0.884, 0.3282], ["O", "2i", 0.243, 0.1912, 0.1123], ["O", "2i", 0.248, 0.3693, 0.3289], ["O", "2i", 0.3325, 0.8907, 0.7819], ["O", "2i", 0.3491, 0.9379, 0.5512], ["O", "2i", 0.3753, 0.331, 0.767], ["O", "2i", 0.4444, 0.7089, 0.3839]]}}, "notes_on_the_results": {"notes": ["DFT reaches this structure both by itself and after a learned potential has taken the relaxation's first steps. No distortion of lower symmetry was looked for, except any that an order of spins or orbitals brings, so the crystal may be unstable against one.", "The crystal's relaxation moved far from the starting structure.", "The strongest bonds, judged by their lengths, form separate PtC₆O₆N₂H₁₄ and H₂O groups, and the shortest contact between those is H–O at 1.61 Å. Between atoms other than H it is O–O at 2.60 Å.", "The relaxed crystal is itself among the listed phases, and the Materials Project or the COD lists a sample in its space group.", "No moments survive from a start with parallel spins.", "The band gap is direct, at the zone-boundary point k = (0, 0.5, 0). The valence bands are as high at the zone-boundary point k = (0, 0.5, −0.5), to within 0.01 eV. Here k is in the reciprocal axes of the conventional cell."]}, "run_times": {"relaxation_and_ground_state": ["The learned potential PET-MAD, first guess at the structure, which DFT may not use (76 atoms): 52 s on 4 vCPUs (AMD EPYC).", "r²SCAN+rVV10 single point, 3 runs (76 atoms): from 18 s (12 k-points) to 30 s (16 k-points, spin-polarised) on 16 vCPUs (Intel Xeon), summing to 76 s.", "r²SCAN+rVV10 relaxation, 4 runs (76 atoms): from 34 s (12 k-points, 9 steps) to 53 s (16 k-points, 17 steps) on 16 vCPUs (Intel Xeon), summing to 2.8 min.", "r²SCAN+rVV10 single point with band energies, 2 runs (76 atoms, 16 k-points): 38 s (bands at 66 k-points) and 57 s (bands at 96 k-points) on 16 vCPUs (Intel Xeon).", "r²SCAN+rVV10+SOC single point with band energies (76 atoms, 12 k-points, bands at 13 k-points): 44 s on 16 vCPUs (Intel Xeon).", "Together these used 1.8 vCPU-hours."]}}